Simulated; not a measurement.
{"formula": "K6Ti2OS6", "space_group": "P2_1/c", "property": "refractive index and optical absorption", "method": {"name": "r²SCAN+rVV10 by independent particles, moved to HSE06's gap, without excitons, local fields, phonons or spin–orbit coupling", "program": "dft", "known_error": "In our tests on 54 crystals with direct gaps over 1.2 eV, it missed the refractive index measured below the gap by 3% on average, while Abbe numbers were about a quarter too high, and absorption near the edge was often only half the measured."}, "notes": ["The onsets share the error of HSE06's gap. In our tests on 25 oxides of early transition metals to which it gave 2 to 4 eV, HSE06 missed the measured gap, mostly an edge of absorption, by 0.4 eV on average, and was usually too wide.", "The remaining notes are on the crystal's structure and ground state.", "The gap in r²SCAN+rVV10 is typically 20 to 30% too narrow, by our tests."], "structure": {"cell": {"a": 13.235, "b": 10.273, "c": 12.882, "beta": 105.29}, "sites": [["K", "4e", 0.0086, 0.1591, 0.3978], ["K", "4e", 0.0841, 0.0223, 0.1623], ["K", "4e", 0.2011, 0.7403, 0.4371], ["K", "4e", 0.2847, 0.2171, 0.5858], ["K", "4e", 0.4059, 0.5464, 0.8269], ["K", "4e", 0.4683, 0.1702, 0.8971], ["Ti", "4e", 0.1806, 0.1311, 0.7953], ["Ti", "4e", 0.3397, 0.6071, 0.2173], ["O", "4e", 0.2872, 0.045, 0.7576], ["S", "4e", 0.0345, 0.1462, 0.6557], ["S", "4e", 0.145, 0.0549, 0.9456], ["S", "4e", 0.2218, 0.7302, 0.6966], ["S", "4e", 0.2456, 0.1689, 0.3353], ["S", "4e", 0.3764, 0.5715, 0.0601], ["S", "4e", 0.492, 0.6498, 0.3424]], "relaxed_in": "r²SCAN+rVV10", "starting_structure": "a measured one from the Crystallography Open Database"}, "values": {"refractive_index_at_long_wavelengths": 1.93, "electronic_permittivity": 3.73, "refractive_index_at_589_nm": 2.02, "refractive_index_at_589_nm_by_polarisation": {"along b": 1.99, "at 14° from a": 2.0, "at 29° from c": 2.07}, "birefringence_at_long_wavelengths": 0.067, "birefringence_at_589_nm": 0.085, "abbe_number": 13, "onset_of_direct_absorption_at_1_per_μm_eV": 3.71, "onset_above_band_gap_eV": 0.06, "onset_of_direct_absorption_at_10_per_μm_eV": 3.89, "direct_absorption_at_589_nm_per_μm": 0, "efficiency_of_an_ideal_solar_cell_0.5_μm_thick_by_direct_absorption_percent": 0.6}, "ground_state": {"method": "r²SCAN+rVV10", "program": "dft", "energy_above_hull_meV_per_atom": 0, "magnetic_order": "none"}, "notes_on_the_results": {"notes": ["Every transition is moved up by 0.81 eV, which makes the least direct gap 3.65 eV, as in HSE06. That is also its band gap.", "The transition across r²SCAN+rVV10's least direct gap, at Γ, is forbidden or nearly so: its Kane energy 2|p|²/m is under 0.01 eV. The first transition at that point whose mean Kane energy is 1 eV or more lies 0.46 eV higher.", "The polarisations' onsets lie close together: their spread, from where one reaches 1 per μm to where all do, is 0.02 eV.", "Up to 11 eV, the mean ε₂, smoothed by 0.1 eV, has peaks of 4.9 at 4.3 eV, 3.8 at 5.9 eV, 3.7 at 7.3 eV and 3.6 at 8.7 eV."]}, "run_times": {"this_property": ["HSE06 single point with band energies (60 atoms, 4 k-points, bands at 5 k-points): 97 s on 32 vCPUs (Intel Xeon).", "r²SCAN+rVV10 single point with independent-particle optics (60 atoms, 18 k-points, 577 bands, k·p interpolation between the k-points): 4.5 min on 16 vCPUs (Intel Xeon).", "r²SCAN+rVV10 single point with independent-particle optics (60 atoms, 18 k-points, 1 k-point for the optics, 166 empty bands): 3.8 min on 16 vCPUs (Intel Xeon).", "Together these used 3.1 vCPU-hours."]}}